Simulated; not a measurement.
{"formula": "ZrV3O9", "space_group": "Cc", "property": "magnetic ordering temperature, exchange couplings and magnons", "method": {"name": "r²SCAN+U (U = 1 eV on V) fit to collinear orders' energies, with a classical Monte Carlo", "program": "The DFT code and UppASD 6.0.2", "known_error": "On oxides and fluorides with a U it was mostly too low, and came within a quarter of the measured ordering temperature for 7 of 9 in our first test but only 1 of 11 in a second, where it gave 0.1 to 2 times the measured one, and it was far too high for a ferromagnetic iodide."}, "notes": ["These values belong to the calculated collinear order, which may well not be the real one, and another order would have others.", "The couplings are from the energies of collinear orders, with the relaxed crystal held. 15 runs were made, in cells of up to 52 atoms. The k-meshes have 24 to 45 points.", "The Curie–Weiss temperature is much rougher than an ordering temperature, and can have the wrong sign where couplings compete.", "A coupling's neighbours are the number of such pairs that an atom of its first site has, on average.", "With the same couplings, quantum spins S would have mean-field and Curie–Weiss temperatures (S + 1)/S times as large as these classical ones.", "With a U the couplings and magnons may still be too strong. Classical spins order too low, which can hide that in the temperature.", "An element's sites are numbered as they come in the structure.", "The remaining notes are on the crystal's structure and ground state.", "r²SCAN+U can choose the wrong magnetic order, or give one to a crystal that really has none.", "A U can give moments to a compound with one d electron that really has none, as it does the metal SrVO₃, and VO₂, whose ions really pair."], "caution": "The crystal's structure or ground state is in some doubt; see the notes after the results.", "structure": {"cell": {"a": 14.614, "b": 7.177, "c": 10.494, "beta": 126.59}, "sites": [["Zr", "4a", 0, 0.2435, 0], ["V", "4a", 0.129, 0.4064, 0.8186], ["V", "4a", 0.2542, 0.0427, 0.7554], ["V", "4a", 0.3637, 0.3983, 0.6741], ["O", "4a", 0.0266, 0.3528, 0.8423], ["O", "4a", 0.0914, 0.4563, 0.1613], ["O", "4a", 0.145, 0.0805, 0.1013], ["O", "4a", 0.2009, 0.1934, 0.822], ["O", "4a", 0.2461, 0.4896, 0.5034], ["O", "4a", 0.3241, 0.1718, 0.6957], ["O", "4a", 0.3489, 0.1059, 0.3998], ["O", "4a", 0.4028, 0.4698, 0.3316], ["O", "4a", 0.4698, 0.3779, 0.655]], "relaxed_in": "r²SCAN+U (U = 1 eV on V)", "starting_structure": "a calculated one from the Alexandria database"}, "values": {"curie_temperature_K": 4.6, "mean_field_temperature_K": 7.9, "curie_weiss_temperature_K": 7.9, "model_keeps_the_order": true, "magnon_bandwidth_meV": 7.7, "spin_wave_stiffness_meV_Å2": 15, "exchange_stiffness_pJ_per_m": 0.03, "mean_spins_with_what_they_induce_μB": {"V1": 1.0}, "chief_couplings": [{"pair": "V1–V1", "distance_Å": 5.42, "neighbours": 2, "J_meV": 0.71}, {"pair": "V1–V1", "distance_Å": 6.34, "neighbours": 2, "J_meV": 0.13}, {"pair": "V1–V1", "distance_Å": 7.18, "neighbours": 2, "J_meV": -0.09}, {"pair": "V1–V1", "distance_Å": 7.72, "neighbours": 2, "J_meV": 0.1}, {"pair": "V1–V1", "distance_Å": 7.85, "neighbours": 2, "J_meV": 0.03}, {"pair": "V1–V1", "distance_Å": 8.14, "neighbours": 4, "J_meV": 0.07}]}, "ground_state": {"method": "r²SCAN+U", "program": "dft", "energy_above_hull_meV_per_atom": 49, "magnetic_order": "ferromagnetic", "kind_of_order_is_decided_in_this_method": false}, "notes_on_the_results": {"notes": ["They are fitted to E = −Σ J e·e over pairs of unit vectors, so a positive J favours parallel spins. There are 7 couplings, out to 8.1 Å, which take in those of longer bonds. The fit misses the energies by 0.01 meV per spin, where those energies span 1.9 meV per spin.", "All of one atom's couplings add up to: V1 +2.03 meV.", "In the model this order is stable against every small turn, so no spiral, canting or other order lies lower.", "The magnons are from linear spin-wave theory without anisotropy. Their stiffness is the geometric mean of three principal values that run from 3.2 to 47 meV Å².", "The remaining notes are on the crystal's structure and ground state.", "The magnetic order is undecided, since the lowest states are too close to rank with confidence."]}, "run_times": {"this_property": ["r²SCAN+U single point, 15 runs (spin-polarised): from 19 s (26 atoms, 45 k-points) to 77 s (52 atoms, 24 k-points) on 16 vCPUs (AMD EPYC), summing to 14 min.", "UppASD, classical Heisenberg Monte Carlo temperature scan with the model's ground state and spin waves (2 spins and 14 couplings per cell, supercells of some thousands of spins): 24 s on 16 vCPUs (AMD EPYC).", "Together these used 3.9 vCPU-hours."]}}